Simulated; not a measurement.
{"formula": "Ti2AlN", "space_group": "R3m", "property": "surface energy and work function", "of": {"face": "(1 0 -1 1)", "terminations": ["Ti, with N at 0.99 Å beneath it as cut", "Ti, with Al at 0.57 Å beneath it as cut"]}, "method": {"name": "r²SCAN on a slab", "program": "dft", "known_error": "In our r²SCAN tests, work functions were 0.2 eV too low on average and up to 0.7 (37 faces of 16 crystals), and five elements' mean surface energies within 21% of measurement; compounds' are untested."}, "notes": ["The surface stress is rough: in our test on one face of a metal, it went from 0.8 to 1.9 N/m with the mesh and the thickness.", "The cut breaks 29.3 Ti–Ti (2.90 to 2.97 Å), 14.6 Ti–Al (2.82 to 2.85 Å), 9.8 Al–Al (2.97 Å) and 9.8 Ti–N (2.07 to 2.08 Å) bonds per nm², for the two new faces together.", "The slab's two sides differ, so its energy and stress are their means, and any pair of numbers is in the order of the terminations.", "The slab is bare and stoichiometric. A learned potential (PET-OMat) chose its cut and starting positions, from which r²SCAN relaxed it, with its middle held. A reconstruction may have been missed, and no other thickness was tried."], "caution": "The crystal's structure or ground state is in some doubt; see the notes after the results.", "values": {"mean_surface_energy_J_per_m2": 2.51, "work_function_eV": [3.47, 3.57], "mean_tensile_surface_stress_averaged_over_directions_N_per_m": 0.9, "outer_atoms_move_out_from_slab_middle_A": [{"Ti": -0.2}, {"Ti": -0.19}]}, "structure": {"cell": {"a": 2.968, "c": 20.575}, "sites": [["Ti", "3a", 0, 0, 0], ["Ti", "3a", 0, 0, 0.2196], ["Al", "3a", 0, 0, 0.4425], ["N", "3a", 0, 0, 0.6105]], "relaxed_in": "r²SCAN", "starting_structure": "a calculated one from the Alexandria database", "slab": {"atoms": 24, "thickness_A": 15.3, "surface_cell": {"a": 2.97, "b": 7.07, "gamma": 102.1}}}, "ground_state": {"method": "r²SCAN", "program": "dft", "energy_above_hull_meV_per_atom": 25, "magnetic_order": "none"}, "notes_on_the_results": {"notes": ["Another cut of this face gives 2.44 J/m², as the mean of its two sides.", "The remaining notes are on the crystal's structure and ground state.", "The crystal lies 25 meV per atom above another structure of this formula, one from the Materials Project in space group P6_3/mmc."]}, "run_times": {"this_property": ["The learned potential PET-OMat, first guess at the structure, which DFT may not use (4 atoms): 9 s on 4 vCPUs (AMD EPYC).", "The learned potential PET-OMat, screening and relaxations of candidate slabs, 4 runs (at most 112 atoms): from 31 s (1 face) to 2.1 min (13 faces) on 16 vCPUs, summing to 4.1 min.", "r²SCAN relaxation in a fixed cell, 3 runs (24 atoms, 78 k-points, cell with vacuum): from 52 s (5 steps) to 80 s (4 steps) on 16 vCPUs (AMD EPYC), summing to 3.4 min.", "r²SCAN relaxation in a fixed cell, 2 runs (8 atoms, 169 k-points, cell with vacuum, 4 steps): 13 s each on 4 vCPUs (AMD EPYC).", "r²SCAN single point, 3 runs (24 atoms, 152 k-points, cell with vacuum): 53 to 98 s each on 16 vCPUs (AMD EPYC), summing to 3.8 min.", "r²SCAN single point, 5 runs: from 22 s (8 atoms, 361 k-points, cell with vacuum) to 77 s (4 atoms, 3,952 k-points) on 4 vCPUs (AMD EPYC), summing to 4.0 min.", "Together these used 3.3 vCPU-hours.", "These runs were for 5 cuts of its faces together."]}}